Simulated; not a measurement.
{"formula": "Ca2RhO4", "space_group": "Pbam", "property": "plasma frequency and Fermi velocity", "method": {"name": "r²SCAN", "program": "The DFT code and BoltzTraP2 26.3.1", "known_error": "In our tests on 28 metals, its plasma frequencies missed the measured ones by 13% in the median and were mostly too high, most of all in the magnets Fe and FeSn, at 1.7 and 2.6 times the measured."}, "notes": ["BoltzTraP2 interpolated the bands from 9920 irreducible k-points. The sums over the Fermi surface are at 300 K, without spin–orbit coupling. The plasma frequency is Drude's, unscreened. All electrons are taken to have one mean free path λ, which isn't calculated. Correlations that make electrons heavier are left out.", "These are the figures of the magnetic order that is given, and can change much with that order.", "The remaining notes are on the crystal's structure and ground state.", "Without a U, r²SCAN can turn an insulating oxide or halide with moments into a metal.", "r²SCAN can give a metal moments that are too large, or that the real one lacks, and can choose the wrong order."], "caution": "Some of these results are doubtful; see the notes after them.", "structure": {"cell": {"a": 5.701, "b": 9.389, "c": 3.206}, "sites": [["Ca", "4g", 0.0829, 0.3172, 0], ["Rh", "2b", 0, 0, 0.5], ["O", "4g", 0.2124, 0.0475, 0], ["O", "4h", 0.1302, 0.8033, 0.5]], "relaxed_in": "r²SCAN", "starting_structure": "a calculated one from the Alexandria database"}, "values": {"plasma_frequency_eV": 0.78, "rms_fermi_velocity_1e5_m_per_s": 1.39, "resistivity_times_mean_free_path_1e-16_ohm_m2": 117, "lowest_plasma_frequency_eV": 0.32, "highest_plasma_frequency_eV": 1.05, "resistivity_times_mean_free_path_along_best_axis_1e-16_ohm_m2": 69.1, "resistivity_times_mean_free_path_along_worst_axis_1e-16_ohm_m2": 475, "spin_polarisation_of_current_percent": -100}, "ground_state": {"method": "r²SCAN", "program": "dft", "energy_above_hull_meV_per_atom": 16, "magnetic_order": "ferromagnetic", "kind_of_order_is_decided_in_this_method": false}, "notes_on_the_results": {"notes": ["The plasma frequency is 1.05 eV along c, 0.80 along b and 0.32 along a, with a root mean square of 0.78.", "The resistivity times λ is 69.1 × 10⁻¹⁶ Ω m² along c, 110 along b and 475 along a, with a harmonic mean of 117.", "The mean plasma frequency is 0.00 eV for the majority spin and 0.78 eV for the minority spin, which add in squares. In these sums the two spins have 0.00 and 0.15 states per eV and atom. With one relaxation time, the current's spin polarisation is 100%, in favour of the minority spin.", "In this method it has few carriers, whose number rests on a slight overlap of the bands, so these figures are only rough.", "The remaining notes are on the crystal's structure and ground state.", "The magnetic order is undecided, since the lowest states are too close to rank with confidence.", "The ground state leaves out spin–orbit coupling, which is strong on Rh, and can change or remove the moments, and with them the order and any gap."]}, "run_times": {"this_property": ["r²SCAN single point with band energies, 28 runs (14 atoms, 528 k-points, spin-polarised): from 21 s (bands at 90 k-points) to 56 s (bands at 763 k-points) on 16 vCPUs, summing to 16 min.", "BoltzTraP2, band interpolation and Boltzmann transport, 4 runs (14 atoms, 6 bands): from 3 s (90 irreducible k-points) to 11 s (1,395 irreducible k-points) on 4 vCPUs (AMD EPYC), summing to 22 s.", "BoltzTraP2, band interpolation and Boltzmann transport, 2 runs (14 atoms, 6 bands): 47 s (3,600 irreducible k-points) and 7.0 min (9,920 irreducible k-points) on 32 vCPUs (AMD EPYC).", "Together these used 8.4 vCPU-hours."]}}